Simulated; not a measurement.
{"formula": "CaAlPaO5", "space_group": "C2/c", "property": "band gap", "method": {"name": "HSE06, without phonons or spin–orbit coupling, but for the values that name the coupling", "program": "dft", "known_error": "In our three tests on gaps that end in an empty f level, HSE06 without spin–orbit coupling lay 0 to 1.1 eV above the measured optical gap."}, "notes": ["The change that spin–orbit coupling makes to the gap is from HSE06 made self-consistent with it.", "Coordinates of k are in the reciprocal axes of the conventional cell.", "The remaining notes are on the crystal's structure and ground state.", "Few compounds of Pa have been made, so a missing competing phase is likelier than usual."], "structure": {"cell": {"a": 6.864, "b": 9.319, "c": 7.801, "beta": 112.34}, "sites": [["Ca", "4e", 0, 0.3449, 0.25], ["Al", "4e", 0, 0.6824, 0.25], ["Pa", "4a", 0, 0, 0], ["O", "4e", 0, 0.099, 0.25], ["O", "8f", 0.1237, 0.2034, 0.6404], ["O", "8f", 0.1711, 0.4394, 0.9115]], "relaxed_in": "r²SCAN", "starting_structure": "a calculated one from the Alexandria database"}, "values": {"band_gap_eV": 5.45, "gap_type": "direct", "valence_top_at": "zone-boundary point k = (0, 1, 0)", "conduction_bottom_at": "zone-boundary point k = (0, 1, 0)", "least_direct_gap_eV": 5.45, "band_gap_with_spin_orbit_eV": 5.19, "least_direct_gap_with_spin_orbit_eV": 5.19}, "ground_state": {"method": "r²SCAN", "program": "dft", "energy_above_hull_meV_per_atom": 106, "band_gap_eV": 3.83, "band_gap_with_spin_orbit_eV": 3.59, "magnetic_order": "none"}, "notes_on_the_results": {"notes": ["The valence bands are as high at Γ, to within 0.01 eV.", "The conduction bands are as low at the zone-boundary point k = (0.5, 0.5, 0), to within 0.01 eV."]}, "run_times": {"this_property": ["HSE06 single point with band energies, 2 runs (16 atoms): 63 s (18 k-points, bands at 2 k-points) and 1.7 min (24 k-points, bands at 5 k-points) on 16 vCPUs (Intel Xeon).", "HSE06+SOC single point with band energies (16 atoms, 18 k-points, bands at 2 k-points): 4.2 min on 16 vCPUs (Intel Xeon).", "Together these used 1.9 vCPU-hours."]}}